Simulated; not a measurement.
{"formula": "Fe2RuPt8", "space_group": "C2/m", "property": "magnetic ground state among collinear orders", "method": {"name": "r²SCAN", "program": "dft", "known_error": "On metals of V to Ni other than oxides and halides in our tests, it told rightly whether a magnet has a net moment or is an antiferromagnet in 82 of 96, made strong magnets' net moments 14% too large on average, and gave moments to 13 of 22 that have no magnetic order. Its competing phases and elements may have used any of our builds. Put on one zero, their energies agreed within 0.13 meV per atom in nine of ten, but about one magnetic run in fifty ended in another state."}, "notes": ["The moments are spins alone, and a site's is that within a sphere whose radius is about 0.4 of its atom's shortest bond.", "A label such as Pt1 counts that element's sites, in the structure's order.", "The values with spin–orbit coupling rest on a further run, with no atom moved and the spins started along c. All the others leave it out.", "Moments that are too large can reverse the polarisation's sign, as they do in iron.", "r²SCAN puts the magnetic metals Cr, Fe and Co too low in energy beside many of their compounds, so one that has been made can seem unstable, most of all where that element is among its competing phases.", "In our tests r²SCAN made most magnetic metals' net moments too large, a few by over half. A weak moment can be several times too large, and even a large one may not be real.", "The magnetic orders were compared without spin–orbit coupling, which is strong on Ru, and can change which is lowest."], "caution": "Some of these results are doubtful; see the notes after them.", "structure": {"cell": {"a": 13.998, "b": 3.918, "c": 6.177, "beta": 105.88}, "sites": [["Fe", "4i", 0.2769, 0, 0.3561], ["Ru", "2a", 0, 0, 0], ["Pt", "4i", 0.1001, 0, 0.4554], ["Pt", "4i", 0.1814, 0, 0.9155], ["Pt", "4i", 0.3582, 0, 0.8042], ["Pt", "4i", 0.4541, 0, 0.2709]], "relaxed_in": "r²SCAN", "starting_structure": "a calculated one from the Alexandria database"}, "values": {"magnetic_order": "ferromagnetic", "kind_of_order_is_decided_in_this_method": true, "net_moment_μB_per_formula_unit": 11.47, "magnetisation_T": 0.82, "site_moments_μB": {"Fe": 3.47, "Ru": 1.82, "Pt1": 0.38, "Pt2": 0.4, "Pt3": 0.38, "Pt4": 0.33}, "spin_polarisation_at_fermi_level_percent": -20, "with_spin_orbit": {"sizes_of_spin_moments_μB": {"Fe": 3.45, "Ru": 1.74, "Pt": 0.34}, "net_spin_moment_μB_per_formula_unit": 11.11}, "without_it_on_the_same_k_points": {"sizes_of_spin_moments_μB": {"Fe": 3.47, "Ru": 1.83, "Pt": 0.38}, "net_spin_moment_μB_per_formula_unit": 11.49}, "list_of_orders": [{"order": "parallel spins", "energy_meV_per_magnetic_atom": 0}, {"order": "spins opposed in all of the Fe–Fe pairs at 2.88 Å, all of the Fe–Ru pairs at 3.90 Å and all of the Fe–Fe pairs at 4.68 Å", "energy_meV_per_magnetic_atom": 29}, {"order": "spins opposed in half of the Fe–Fe pairs at 2.88 Å, none of the Fe–Ru pairs at 3.90 Å and half of the Fe–Fe pairs at 4.68 Å (1.3 μB on Ru)", "energy_meV_per_magnetic_atom": 32}]}, "ground_state": {"method": "r²SCAN", "program": "dft", "energy_above_hull_meV_per_atom": 68}, "notes_on_the_results": {"notes": ["By their coarse meshes of k-points, the list's energies can be several meV off.", "The polarisation is averaged over about 0.1 eV, and is negative since it favours the minority spin.", "This is the lowest state found from 17 collinear starts. The list's distances and energies, per Fe or Ru atom, are from rougher runs with fewer k-points, on the structure relaxed from parallel spins. With the two compared states relaxed and with the full k-points, the best other state lies 23 meV per Fe or Ru atom higher. The list leaves out further states, from +32 up."]}}